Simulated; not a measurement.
{"formula": "CaMg2As2", "space_group": "P-3m1", "property": "refractive index and optical absorption", "method": {"name": "r²SCAN by independent particles, moved to HSE06's gap, without excitons, local fields, phonons or spin–orbit coupling", "program": "dft", "known_error": "In our tests on 54 crystals with direct gaps over 1.2 eV, it missed the refractive index measured below the gap by 3% on average, while Abbe numbers were about a quarter too high, and absorption near the edge was often only half the measured."}, "notes": ["The onsets share the error of HSE06's gap. In our tests on 150 semiconductors to which it gave 1 to 4 eV, HSE06 missed the measured gap by 0.3 eV on average, and was up to about 1 eV too narrow in ionic ones.", "The remaining notes are on the crystal's structure and ground state.", "The gap in r²SCAN is typically 20 to 30% too narrow, by our tests."], "caution": "Some of these results are doubtful; see the notes after them.", "structure": {"cell": {"a": 4.347, "c": 7.116}, "sites": [["Ca", "1a", 0, 0, 0], ["Mg", "2d", "1/3", "2/3", 0.3662], ["As", "2d", "1/3", "2/3", 0.7493]], "relaxed_in": "r²SCAN", "starting_structure": "a measured one from the Crystallography Open Database"}, "values": {"refractive_index_at_long_wavelengths": 2.8, "electronic_permittivity": 7.85, "refractive_index_at_589_nm": 3.16, "refractive_index_at_589_nm_by_polarisation": {"across c": 3.12, "along c": 3.24}, "birefringence_at_long_wavelengths": 0.063, "birefringence_at_589_nm": 0.114, "abbe_number": null, "onset_of_direct_absorption_at_1_per_μm_eV": 2.56, "onset_above_band_gap_eV": 0.66, "onset_of_direct_absorption_at_10_per_μm_eV": 2.99, "direct_absorption_at_589_nm_per_μm": 0, "efficiency_of_an_ideal_solar_cell_0.5_μm_thick_by_direct_absorption_percent": 8.4}, "ground_state": {"method": "r²SCAN", "program": "dft", "energy_above_hull_meV_per_atom": 0, "magnetic_order": "none"}, "notes_on_the_results": {"notes": ["Every transition is moved up by 0.08 eV, which makes the least direct gap 2.42 eV, as in HSE06. The band gap in HSE06 is 1.91 eV, and without phonons nothing is absorbed between the two.", "The transition across r²SCAN's least direct gap, at Γ, is allowed: its Kane energy 2|p|²/m is 5.3 eV, as a mean over polarisations (0.00 across c and 16 along c). Another strong transition lies only 0.14 eV higher, and isn't counted.", "Some polarisation reaches 1 per μm at 2.45 eV, and at 2.61 eV all of them do, a spread of 0.16 eV. By axis, it is first reached at 2.61 eV across c and 2.45 eV along c.", "Up to 9 eV, the mean ε₂, smoothed, has peaks of 15 at 4.4 eV and 13 at 5.3 eV.", "The mean index rises by 0.4113 from 656 to 486 nm, for an Abbe number of 5.3, which doesn't count, since the crystal absorbs at or near those wavelengths.", "Sunlight (AM1.5G) offers 16.8 mA/cm² above the band gap of 1.91 eV, of which a film 500 nm thick on a mirror, with no reflection at its front, absorbs 5.8. With only the radiative loss of a perfect absorber with that gap, a film's efficiency would be 8.4%. That counts only direct absorption. With so indirect a gap a real film also absorbs with a phonon's help, as silicon does, and could be far more efficient.", "Spin–orbit coupling, which is left out, narrows the band gap by 0.06 eV, and may move the onsets by as much."]}, "run_times": {"this_property": ["HSE06 single point with band energies (5 atoms, 108 k-points, bands at 2 k-points): 15 s on 16 vCPUs (AMD EPYC).", "r²SCAN single point with independent-particle optics, 2 runs (5 atoms, 196 k-points): 7 s (1 k-point for the optics, 15 empty bands) and 4.8 min (28 empty bands) on 4 vCPUs (AMD EPYC).", "Together these used 24 vCPU-minutes."]}}